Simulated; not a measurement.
{"formula": "NbPd2", "space_group": "I4/mmm", "property": "electric field gradients and quadrupole couplings", "method": {"name": "r²SCAN", "program": "our DFT code", "known_error": "In our tests on 74 crystals, 83 quadrupole couplings of various elements lay typically 10% from the measured ones, and within 25% four times in five, though small ones can be far off."}, "notes": ["The gradients are for atoms at rest. Vzz is the tensor's principal value of largest size. A coupling is the size of eQVzz/h, for the isotope's tabulated quadrupole moment Q (Stone, IAEA, INDC(NDS)-0833, 2021).", "The gradient at Pd is what is left of large parts that cancel. In our repeats of gradients over 0.3 × 10²¹ V/m² that passed our other checks, our DFT code's and VASP's sizes differed by over a quarter at 3 of 36 sites of Pd and 12 of 55 of Pt."], "caution": "Some of these results are doubtful; see the notes after them.", "values": {"sites": {"Nb": {"Vzz_1e21_V_per_m2": -1.9, "asymmetry": 0.0, "Vzz_axis": "along c (towards a neighbouring Pd)", "isotope": "93Nb", "quadrupole_coupling_size_MHz": 14.7, "highest_NQR_line_MHz": 2.46}, "Pd": {"Vzz_1e21_V_per_m2": -4.45, "asymmetry": 0.0, "isotope": "105Pd", "quadrupole_coupling_size_MHz": 71.0, "highest_NQR_line_MHz": 21.3}}}, "structure": {"cell": {"a": 3.367, "c": 8.416}, "sites": [["Nb", "2a", 0, 0, 0], ["Pd", "4e", 0, 0, 0.3366]], "relaxed_in": "r²SCAN", "starting_structure": "a guess, made by putting other elements into a known structure and scaling its cell"}, "ground_state": {"method": "r²SCAN", "program": "our DFT code", "energy_above_hull_meV_per_atom": 47, "magnetic_order": "none"}, "notes_on_the_results": {"notes": ["By Löwdin's projections, Nb's d orbitals hold 4.09 electrons, and dxy + dx²−y² − (dxz + dyz)/2 − dz² is −0.24, with z along the axis of Vzz. These counts move charge from anions to cations, so they compare only between sites with like neighbours, and to about 0.03 electron. A positive imbalance makes Vzz more positive, but uneven p orbitals, which aren't counted, often outweigh it.", "At Pd, a coarser mesh of k-points may change the gradient by up to a quarter, or by 0.04 × 10²¹ V/m² where it is small.", "The remaining notes are on the crystal's structure and ground state.", "The crystal lies 47 meV per atom above another structure of this formula, one from the Materials Project in space group Immm."]}, "run_times": {"this_property": ["Our DFT code, r²SCAN single point with electric field gradients (3 atoms, 21,952 k-points): 10 s on 16 vCPUs (AMD EPYC).", "Our DFT code, r²SCAN single point with electric field gradients (3 atoms, 9,000 k-points): 16 s on 4 vCPUs (AMD EPYC).", "Our DFT code, r²SCAN single point (3 atoms, 4,608 k-points): 11 s on 4 vCPUs (AMD EPYC).", "Together these used 4.5 vCPU-minutes."]}}